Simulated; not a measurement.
{"formula": "CsSmSiS4", "space_group": "P2_12_12_1", "property": "point defect", "of": {"defect": "N on S's site", "site": ["S", "4a", 0.1061, 0.246, 0.8482]}, "method": {"name": "DD-RSH-CAM supercell at one k-point, with the atoms held where r²SCAN+rVV10 left them after a search in PBEsol, and corrected for its size", "program": "VASP 6.6.1, with our DFT code for the band gap and the permittivities, and pydefect 0.10.1 for the correction", "known_error": "Four deep acceptors' levels were 0.4 to 1.2 eV deeper than measured."}, "notes": ["Charges from +1 to −1 were calculated, in a supercell of 112 atoms whose images lie 13.4 Å apart. There, at one mean-value k-point, away from Γ, VASP relaxed twelve defect structures with PBEsol, and then, with r²SCAN+rVV10, the best at each charge that the defect held. A relaxation stops, often at its first step in the second functional, once it is predicted to gain under 4 meV more in the first or 8 meV in the second, and that gain is counted. One that runs out of steps may have up to 50 meV left. The size correction (after Kumagai and Oba) uses a static permittivity of 6.3 to 11.0 by axis. Of three sites it is on the one that is lowest at a charge of −1, by 0.28 and 0.66 eV in PBEsol. Its other charges were started only there, and on another site its levels may differ. Of the four sites that S has, only three were calculated.", "Only the nearest neighbours are listed, so longer bonds may be left out.", "The remaining notes are on the crystal's structure and ground state.", "Sm is calculated as trivalent, with its 4f electrons held in the core, so their moment and levels are left out. Its PAW file is pslibrary's, regenerated with an added f projector that was set by agreement with VASP.", "Sm's empty 4f level may really lie below the conduction band, and narrow the gap.", "The gap in r²SCAN+rVV10 is usually too narrow, unless a real 4f level lies inside it."], "values": {"host_band_gap_eV": 4.68, "stable_charges": [1, 0, -1], "transition_levels": [{"charges": "+1/0", "above_valence_band_eV": 1.46, "below_conduction_band_eV": 3.22}, {"charges": "0/-1", "above_valence_band_eV": 1.8, "below_conduction_band_eV": 2.87}]}, "structure": {"cell": {"a": 6.378, "b": 6.708, "c": 17.629}, "sites": [["Cs", "4a", -0.0032, 0.0098, 0.0325], ["Sm", "4a", 0.2069, 0.5164, 0.728], ["Si", "4a", 0.2109, 0.0182, 0.3353], ["S", "4a", 0.0517, 0.5147, 0.0933], ["S", "4a", 0.0698, 0.7489, 0.8564], ["S", "4a", 0.1061, 0.246, 0.8482], ["S", "4a", 0.1181, 0.0651, 0.221]], "relaxed_in": "r²SCAN+rVV10", "starting_structure": "a measured one from the Crystallography Open Database"}, "ground_state": {"method": "r²SCAN+rVV10", "program": "our DFT code", "energy_above_hull_meV_per_atom": 0, "magnetic_order_without_4f_moments": "none"}, "notes_on_the_results": {"notes": ["VASP then ran DD-RSH-CAM on three of the defect's structures and on the perfect cell, with the atoms held. Those are the states that were stable in r²SCAN or might become so, and the hybrid hasn't tested any other charge. The valence-band top is the perfect cell's highest level, moved by r²SCAN's step from its k-point to the true top, and the gap of 4.7 eV is DD-RSH-CAM's by our DFT code. The 4f electrons of Sm are held in the core, so any band edge, level or trapping that they would bring is left out. DD-RSH-CAM's share of exact exchange falls from 100% at short range to 23% at long range, which is the inverse of the crystal's electronic permittivity, and is half way between at 0.4 Å.", "As the Fermi level rises through the gap, the defect's charge goes from +1 to 0, then −1. (+1/0) lies 1.46 eV above the valence-band top and 3.22 eV below the conduction-band bottom. (0/−1) lies 1.80 eV above the valence-band top and 2.87 eV below the conduction-band bottom.", "Counting from the valence-band top, the study from r²SCAN+rVV10's energies, in HSE06's gap of 3.8 eV, has (+1/0) at 0.94 eV; (0/−1) at 1.21 eV. That puts (+1/0) 2.88 eV and (0/−1) 2.61 eV below HSE06's conduction-band bottom.", "At a charge of −1, it has 1 Si at 1.68 Å and 2 Sm at 2.27 to 2.31 Å, where S had 1 Si at 2.13 Å and 2 Sm at 2.86 Å, and lies 0.7 Å off the site. At a charge of 0, with one unpaired electron and 73% of the atoms' spin on one N, it has 1 Si at 1.71 Å and 2 Sm at 2.39 to 2.45 Å, where S had 1 Si at 2.13 Å and 2 Sm at 2.86 Å, and lies 0.9 Å off the site. At a charge of +1, it has 1 Si at 1.73 Å, 1 S at 1.83 Å and 2 Sm at 2.47 to 2.56 Å, where S had 1 Si at 2.13 Å and 2 Sm at 2.86 Å, and lies 1.4 Å off the site."]}, "run_times": {"this_property": ["Our DFT code, r²SCAN DFPT permittivity and Born charges with their ground state (28 atoms, 12 k-points, 72-point k-mesh for the field's response in a reduced basis): 62 s on one H100 GPU.", "Our DFT code, RPA@r²SCAN dielectric matrix at one q-point with its ground state (28 atoms, 2 k-points, 3,146 empty bands, 100 eV screening cutoff): 3.6 min on 16 vCPUs (AMD EPYC).", "Our DFT code, DD-RSH-CAM single point (28 atoms, 8 k-points): 1.9 min on 32 vCPUs (AMD EPYC).", "Our DFT code, DD-RSH-CAM's screened stand-in single point with band energies (28 atoms, 8 k-points, bands at 2 k-points): 4.8 min on 32 vCPUs (Intel Xeon).", "Our DFT code, r²SCAN single point, 2 runs (28 atoms): 24 s (12 k-points) and 89 s (60 k-points) on 4 vCPUs (Intel Xeon).", "Our DFT code, r²SCAN single point with band energies, 3 runs (28 atoms): from 26 s (12 k-points, bands at 13 k-points) to 70 s (36 k-points, bands at 4 k-points) on 4 vCPUs, summing to 2.3 min.", "Our DFT code, HSE06 single point with band energies (28 atoms, 8 k-points, bands at 2 k-points): 3.4 min on 32 vCPUs (Intel Xeon).", "Our DFT code, r²SCAN DFPT Γ-point phonons, permittivity and Born charges with their ground state (28 atoms, 12 k-points, 72-point k-mesh for the field's response in a reduced basis): 9.1 min on 16 vCPUs (AMD EPYC).", "pydefect, finite-size charge corrections, 13 runs: 2 to 4 s each on 4 vCPUs, summing to 36 s.", "Its runs, timed or not, include those on the perfect crystal, and the semilocal search for the defect's structures."]}}